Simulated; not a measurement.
{"formula": "LiNbO3", "space_group": "R3c", "property": "relaxed structure and formation energy", "method": {"name": "r²SCAN", "program": "dft", "known_error": "On oxides and halides in our tests, it missed measured formation enthalpies by 0.07 eV per atom and volumes by 1% on average. Its competing phases and elements may have used one too. Put on one zero, their energies agreed within 0.13 meV per atom in nine of ten, but about one magnetic run in fifty ended in another state."}, "notes": ["A learned potential took the relaxation's first steps, and DFT finished it. No distortion of lower symmetry was looked for, except any that an order of spins or orbitals brings, so the crystal may be unstable against one.", "The hull is built from a list of measured and predicted phases of these elements, in the same method. Most of those were relaxed by a learned potential and then loosely by DFT, which in a few left the potential's cell as it was.", "In our tests the cohesive energies of 22 transition metals missed by 0.4 eV per atom on average, and a compound carries its elements' errors in proportion.", "The formation energy is relative to bcc Li, bcc Nb and O₂ molecules.", "In a wide-gap oxide of Ti, V, Nb, Ta, Mo or W, the gap in r²SCAN is typically 0 to 15% below the measured edge of absorption, by our tests."], "structure": {"cell": {"a": 5.137, "c": 13.885}, "sites": [["Li", "6a", 0, 0, 0], ["Nb", "6a", 0, 0, 0.2178], ["O", "18b", 0.0448, 0.3436, 0.2808]], "relaxed_in": "r²SCAN", "before_relaxation": {"source": "a measured one from the Crystallography Open Database", "space_group": "R3c", "cell": {"a": 5.151, "c": 13.865}, "sites": [["Li", "6a", 0, 0, 0], ["Nb", "6a", 0, 0, 0.2171], ["O", "18b", 0.0478, 0.3428, 0.2812]]}}, "values": {"formation_energy_eV_per_atom": -2.797, "energy_above_hull_meV_per_atom": 0, "cohesive_energy_eV_per_atom": 6.1, "band_gap_eV": 4.0, "gap_is_direct": false, "least_direct_gap_eV": 4.08, "density_g_per_cm3": 4.64, "volume_Å3_per_atom": 10.58, "magnetic_order": "none", "dimensions_of_bonding": 3, "is_polar": true, "nearest_neighbours_Å": {"Nb–O": 1.88, "Li–O": 2.05}, "neighbours": {"Li": "6 O (3 at 2.05 and 3 at 2.24 Å) [LiO₆ octahedron, angles 75 to 108°]", "Nb": "6 O (3 at 1.88 and 3 at 2.14 Å) [NbO₆ octahedron, uneven bonds, angles 80 to 100°]", "O": "2 Nb at 1.88 and 2.14 Å and 2 Li at 2.05 and 2.24 Å"}, "shortest_distances_of_other_pairs_Å": {"Li–Nb": 3.02, "Li–Li": 3.76, "Nb–Nb": 3.76}, "lowest_mixture_of_other_formulas": [{"formula": "LiNb3O8", "space_group": "P2_1/c", "share_of_atoms": 0.6, "formation_energy_eV_per_atom": -2.864, "structure_is_from": "the Materials Project"}, {"formula": "Li3NbO4", "space_group": "I-43m", "share_of_atoms": 0.4, "formation_energy_eV_per_atom": -2.628, "structure_is_from": "the Materials Project"}], "energy_above_that_mixture_meV_per_atom": -27}, "measured": ["Measured at 300 K: a = 5.151 Å and c = 13.865 Å (Boysen and Altorfer, Acta Crystallographica B, 1994; COD 2101175). The relaxed volume is 0.4% smaller. In the measured cell, the relaxed fractional coordinates put every atom within 0.02 Å of its measured place.", "The measured enthalpy of formation is −2.782 eV per atom, at 298 K, by oxide melt solution calorimetry, taken here to be of the form with space group R3c (Sahu et al., Journal of Materials Chemistry C, 2015).", "The measured optical gap is 3.95 eV, taking the gap as indirect, at an unstated temperature, by optical absorption, on a near-stoichiometric single crystal, taken here to be of the form with space group R3c (Bhatt et al., Physica Status Solidi A, 2012).", "The measured linear thermal expansion is 2.88 × 10⁻⁶/K, along c, from 303 to 767 K, on a near-stoichiometric single crystal (Yao et al., Journal of Alloys and Compounds, 2008). Expansion usually quickens as a crystal warms, so a value that takes in higher temperatures tends to lie above the one at 300 K.", "The measured linear thermal expansion is 17.18 × 10⁻⁶/K, in the basal plane, from 303 to 767 K, on a near-stoichiometric single crystal (Yao et al., Journal of Alloys and Compounds, 2008). Expansion usually quickens as a crystal warms, so a value that takes in higher temperatures tends to lie above the one at 300 K.", "The measured static permittivity is 26.5, along c, at constant strain, at about 296 K, from the permittivity at constant stress, on a single crystal of nearly congruent composition (Kushibiki et al., Journal of Applied Physics, 2002).", "The measured static permittivity is 45, in the basal plane, at constant strain, at about 296 K, from the permittivity at constant stress, on a single crystal of nearly congruent composition (Kushibiki et al., Journal of Applied Physics, 2002).", "The measured electronic permittivity is 4.6, along c (quoted by Li et al., Scientific Reports, 2016).", "The measured refractive index is 2.13, for light of 1,550 nm polarised along c (quoted by Zhu et al., arXiv:2102.11956, 2021).", "The measured refractive index is 2.21, for light of 1,550 nm polarised in the basal plane (quoted by Zhu et al., arXiv:2102.11956, 2021).", "The measured spontaneous polarisation is 70 μC/cm², along c, at room temperature, on crystals (quoted by Diaz-Moreno et al., Materials, 2014).", "The measured quadrupole coupling of its Li atoms is 0.0552 MHz, for ⁷Li (quoted by Lynch, thesis, 2017).", "The measured quadrupole coupling of its Nb atoms is 22.02 MHz, for ⁹³Nb (quoted by Lynch, thesis, 2017).", "The measured activation energy for migration of its Li atoms is 1.18 eV, an activation energy of conduction, which may include making defects, from 430 to 890 °C, by impedance spectroscopy, on a near-stoichiometric single crystal (Tichy-Rács et al., arXiv:2403.06713, 2024).", "The measured elastic constants are C₁₁ = 199.2 GPa, C₁₂ = 54.9 GPa, C₁₃ = 68.2 GPa, C₃₃ = 234.6 GPa and C₄₄ = 59.7 GPa, at constant electric field, at about 296 K, from ultrasonic velocities, on a single crystal of nearly congruent composition (Kushibiki et al., Journal of Applied Physics, 2002).", "The measured elastic constant C₆₆ is 72.1 GPa, on a single crystal (quoted by Kawada et al., arXiv:2504.12752, 2025).", "A measured enthalpy of formation is usually for about 298 K, and from the elements in their standard states. It includes zero-point motion and the heat that the compound and its elements take up from 0 K, which a calculated formation energy leaves out.", "Measured: band gap 3.76 eV (powder, diffuse reflectance).", "Measured: band gap 4.0 eV (approximate value).", "Measured: density 4700 kg/m³ (single crystal, trigonal 3m).", "Measured: density 4.644 g/cm³ (trigonal, 293 K).", "Measured: density 4.64 g/cm³ (trigonal, X-ray density).", "Measured: formation enthalpy -1338 kJ/mol.", "Measured: formation enthalpy -1342 kJ/mol (rhombohedral, powder, 298 K, oxide melt solution calorimetry with thermochemical cycle).", "Measured: optical gap 3.8 eV (optical absorption).", "Measured: smallest direct gap 3.8 eV (single crystal, optical absorption).", "Measured: smallest direct gap 4.12 eV (optical absorption).", "Measured: volume 10.63 Å³/atom (293 K, diffraction).", "Measured: volume 10.62 Å³/atom (293 K, diffraction)."], "notes_on_the_results": {"notes": ["Through its 6 O, Li shares a face with 1 Nb, edges with 3 Nb, and corners with 6 Li (Li–O–Li 123°) and 3 Nb. Through its 6 O, Nb shares a face with 1 Li, edges with 3 Li, and corners with 3 Li and 6 Nb (Nb–O–Nb 139°).", "Another structure of this formula, one from the Materials Project in space group P2_1/c, lies 29 meV per atom above the crystal.", "The relaxed crystal is itself among the listed phases, one from the Materials Project, and the Materials Project or the COD lists a sample in its space group.", "No moments survive from a start with parallel spins.", "The band gap is indirect, from a point near k = (0, 0, 0.43) to a point near k = (0.23, 0.38, 1). The least direct gap lies at Γ. Here k is in the reciprocal axes of the conventional cell."]}, "run_times": {"relaxation_and_ground_state": ["r²SCAN single point, 2 runs (10 atoms): 7 s (432 k-points) and 27 s (108 k-points, spin-polarised) on 4 vCPUs (Intel Xeon).", "r²SCAN relaxation (10 atoms, 108 k-points, 5 steps): 15 s on 4 vCPUs (Intel Xeon).", "r²SCAN single point with band energies, 2 runs (10 atoms, 108 k-points): 6 s (bands at 29 k-points) and 32 s (bands at 66 k-points) on 4 vCPUs (Intel Xeon).", "Together these used 5.8 vCPU-minutes."]}}